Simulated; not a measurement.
{"formula": "TmBi", "space_group": "Fm-3m", "property": "electron–phonon coupling and superconductivity", "method": {"name": "Harmonic phonons and their coupling to the electrons by linear response in r²SCAN, without spin–orbit coupling, and then the isotropic Eliashberg equations, with an assumed μ* of 0.13, the conventional value (arXiv:cond-mat/9604124), which we take at the phonons' root mean square energy", "program": "our DFT code", "known_error": "In our tests on 39 superconductors it gave 0.3 to 5.5 times the measured transition temperature, and typically 1.3 times, on 20 its λ was typically 1.5 times the value inferred from experiment, and a few metals that hardly superconduct, or don't, got transitions of up to 12 K, but no crystal in those tests has 4f moments."}, "notes": ["The mesh of phonons stands for a supercell 13 Å wide. The electrons' smearing of 0.4 eV, with which the phonons were calculated, can hide a weak charge-density wave. For the sums over the Fermi surface, the phonons and their coupling were interpolated onto a much denser mesh.", "The 4f moments of Tm, which would break the pairs and could remove any transition, are left out. Spin–orbit coupling is left out, which may matter with Bi.", "A transition temperature of zero means that none was found down to 0.1 K.", "The remaining notes are on the crystal's structure and ground state.", "Tm is calculated as trivalent, with its 4f electrons held in the core, so their moment and levels are left out. Its PAW file is pslibrary's, regenerated with an added f projector that was set by agreement with VASP.", "The ground state's values with spin–orbit coupling are our DFT code's without it, plus the changes that VASP finds in r²SCAN, since our DFT code can't add it with our PAW files that hold 4f electrons in the core."], "caution": "Some of these results are doubtful; see the notes after them.", "values": {"electron_phonon_coupling_lambda": 0.1, "lambda_by_the_element_that_moves": {"Tm": 0.05, "Bi": 0.05}, "three_lowest_branches_share_of_lambda_percent": 25, "most_strongly_coupled_share_of_the_zone_that_gives_half_of_lambda_percent": 6, "superconducting_temperature_without_4f_moments_K": 0.0, "superconducting_temperature_at_other_mu_star_without_4f_moments_K": {"0.10": 0, "0.16": 0}, "superconducting_temperature_anisotropic_without_4f_moments_K": 0.0, "sommerfeld_coefficient_with_phonon_enhancement_mJ_per_K2_per_mol_of_formula_units": 0.58, "states_of_both_spins_at_fermi_level_per_eV_per_atom": 0.11, "plasma_energy_eV": 2.2, "root_mean_square_fermi_speed_1e6_m_per_s": 0.71, "coupling_weighted_logarithmic_mean_phonon_energy_meV": 11, "coupling_weighted_root_mean_square_phonon_energy_meV": 13, "lambda_times_mean_square_phonon_energy_meV2": 17, "phonon_energy_below_which_half_of_lambda_lies_meV": 14, "highest_phonon_energy_meV": 17}, "structure": {"cell": {"a": 6.195}, "sites": [["Tm", "4a", 0, 0, 0], ["Bi", "4b", 0.5, 0.5, 0.5]], "relaxed_in": "r²SCAN+rVV10", "starting_structure": "a calculated one from the Materials Project"}, "ground_state": {"method": "r²SCAN+rVV10", "program": "our DFT code", "energy_above_hull_meV_per_atom": 0, "magnetic_order_without_4f_moments": "none"}, "notes_on_the_results": {"notes": ["The values aren't for the structure given, but for the one to which it relaxes again in r²SCAN without dispersion forces, where its volume is 1.6% larger.", "With an eighth of the points on the mesh for the Fermi surface, λ comes out within 1%. The full mesh's density of states is within 3% of the converged one. The phonons' own mesh wasn't refined. The phonons were calculated directly at none of the wavevectors that would double the primitive cell, so an instability there could be missed."]}, "run_times": {"this_property": ["Our DFT code, r²SCAN single point (2 atoms, 6×6×6 k-mesh): 4 s on 4 vCPUs (Intel Xeon).", "Our DFT code, r²SCAN relaxation, 2 runs (2 atoms): 7 s (12×12×12 k-mesh, 4 steps) and 9 s (15×15×15 k-mesh, 3 steps) on 4 vCPUs (Intel Xeon).", "Our DFT code, r²SCAN DFPT electron–phonon coupling with its ground state, Boltzmann resistivity and Eliashberg equations (2 atoms, 9×9×9 k-mesh, 3×3×3 q-mesh, 22×22×22 fine k- and q-mesh): 2.8 min on 16 vCPUs (AMD EPYC).", "Together these used 47 vCPU-minutes."]}}